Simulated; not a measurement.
{"formula": "CsNaFe9(PO4)6F2", "space_group": "P-1", "property": "Bader charges", "method": {"name": "r²SCAN+U (U = 2.5 eV on Fe), with Bader's analysis of the density", "program": "our DFT code", "known_error": "In our tests on over 100 crystals, our DFT code's and VASP's mean charges of an element differed by 0.01 e in the median, and by about 0.3 e at most, in perchlorates, where our DFT code's match a calculation with all the electrons."}, "notes": ["Sites are numbered by element in the order of the structure's list, and are given only where an element's atoms differ by 0.05 e or more.", "A Bader charge is not an oxidation state: in a salt it's usually smaller, and in an alloy it also counts how the atoms share the space.", "Our own script averages the atoms' charges, and gives any maximum of the density on a bond between two like atoms of a non-metal or metalloid to those atoms.", "The remaining notes are on the crystal's structure and ground state.", "In our tests on oxides, the gap in r²SCAN with a U missed measured ones by 0.5 eV on average, and was about as often too wide as too narrow.", "r²SCAN+U can choose the wrong magnetic order, or give one to a crystal that really has none.", "With a U, an order of the d orbitals can distort a crystal far more than it really does."], "values": {"mean_charges_e": {"Cs": 0.89, "Na": 0.91, "Fe": 1.54, "P": 3.88, "O": -1.55, "F": -0.83}, "charges_of_unlike_sites_e": {"Fe1": 1.57, "Fe2": 1.54, "Fe3": 1.55, "Fe4": 1.51, "Fe5": 1.54}, "mean_basin_volumes_Å3": {"Cs": 30.8, "Na": 9.2, "Fe": 10.4, "P": 2.8, "O": 14.5, "F": 13.2}}, "structure": {"cell": {"a": 8.051, "b": 8.2, "c": 8.75, "alpha": 72.4, "beta": 72.51, "gamma": 81.3}, "sites": [["Cs", "1a", 0, 0, 0], ["Na", "1h", 0.5, 0.5, 0.5], ["Fe", "1b", 0, 0, 0.5], ["Fe", "2i", 0.0988, 0.4812, 0.8144], ["Fe", "2i", 0.2321, 0.2348, 0.519], ["Fe", "2i", 0.3492, 0.6445, 0.0007], ["Fe", "2i", 0.4812, 0.0956, 0.8156], ["P", "2i", 0.1766, 0.6561, 0.3319], ["P", "2i", 0.249, 0.2473, 0.1297], ["P", "2i", 0.344, 0.8214, 0.6709], ["O", "2i", 0.0444, 0.7943, 0.3885], ["O", "2i", 0.0936, 0.3377, 0.0597], ["O", "2i", 0.1171, 0.612, 0.1948], ["O", "2i", 0.1825, 0.1823, 0.319], ["O", "2i", 0.1967, 0.5029, 0.4777], ["O", "2i", 0.2006, 0.9414, 0.6086], ["O", "2i", 0.2838, 0.6385, 0.7737], ["O", "2i", 0.3354, 0.0935, 0.06], ["O", "2i", 0.3599, 0.7212, 0.2328], ["O", "2i", 0.3841, 0.8888, 0.8035], ["O", "2i", 0.3872, 0.3795, 0.0805], ["O", "2i", 0.4974, 0.1987, 0.4727], ["F", "2i", 0.2694, 0.2719, 0.7397]], "relaxed_in": "r²SCAN+U (U = 2.5 eV on Fe)", "starting_structure": "a calculated one from the Open Quantum Materials Database"}, "ground_state": {"method": "r²SCAN+U", "program": "our DFT code", "energy_above_hull_meV_per_atom": 2, "magnetic_order": "antiferromagnetic"}, "notes_on_the_results": {"notes": ["The remaining notes are on the crystal's structure and ground state.", "The crystal's relaxation began in space group C2/m with 43 atoms in the primitive cell, and didn't keep that symmetry."]}, "run_times": {"this_property": ["Our DFT code, r²SCAN+U single point with Bader charges (86 atoms, 48 k-points, spin-polarised): 9.5 min on 32 vCPUs (AMD EPYC)."]}}